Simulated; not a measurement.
{"formula": "TlCrBrCl2", "space_group": "P4/mmm", "property": "plasma frequency and Fermi velocity", "method": {"name": "r²SCAN+U+rVV10 (U = 1 eV on Cr)", "program": "The DFT code and BoltzTraP2 26.3.1", "known_error": "In our tests on 28 metals, its plasma frequencies missed the measured ones by 13% in the median and were mostly too high, most of all in the magnets Fe and FeSn, at 1.7 and 2.6 times the measured."}, "notes": ["BoltzTraP2 interpolated the bands from 164 irreducible k-points. The sums over the Fermi surface are at 300 K, without spin–orbit coupling. The plasma frequency is Drude's, unscreened. All electrons are taken to have one mean free path λ, which isn't calculated. Correlations that make electrons heavier are left out.", "These figures depend on the U, and this method can leave a real Mott insulator metallic.", "These are the figures of the magnetic order that is given, and can change much with that order.", "The remaining notes are on the crystal's structure and ground state.", "r²SCAN+U+rVV10 can choose the wrong magnetic order, or give one to a crystal that really has none."], "caution": "The crystal's structure or ground state is in some doubt; see the notes after the results.", "structure": {"cell": {"a": 4.888, "c": 5.286}, "sites": [["Tl", "1a", 0, 0, 0], ["Cr", "1d", 0.5, 0.5, 0.5], ["Br", "1c", 0.5, 0.5, 0], ["Cl", "2e", 0, 0.5, 0.5]], "relaxed_in": "r²SCAN+U+rVV10 (U = 1 eV on Cr)", "starting_structure": "a calculated one from the Alexandria database"}, "values": {"plasma_frequency_eV": 2.35, "rms_fermi_velocity_1e5_m_per_s": 5.67, "resistivity_times_mean_free_path_1e-16_ohm_m2": 53.0, "lowest_plasma_frequency_eV": 2.32, "highest_plasma_frequency_eV": 2.41, "resistivity_times_mean_free_path_along_best_axis_1e-16_ohm_m2": 51.9, "resistivity_times_mean_free_path_along_worst_axis_1e-16_ohm_m2": 55.4, "spin_polarisation_of_current_percent": 100}, "ground_state": {"method": "r²SCAN+U+rVV10", "program": "dft", "energy_above_hull_meV_per_atom": 23, "magnetic_order": "ferromagnetic"}, "notes_on_the_results": {"notes": ["The plasma frequency is 2.32 eV in the ab plane and 2.41 along c, with a root mean square of 2.35.", "The resistivity times λ is 51.9 × 10⁻¹⁶ Ω m² in the ab plane and 55.4 along c, with a harmonic mean of 53.0.", "The mean plasma frequency is 2.35 eV for the majority spin and 0.00 eV for the minority spin, which add in squares. In these sums the two spins have 0.17 and 0.00 states per eV and atom. With one relaxation time, the current's spin polarisation is 100%, in favour of the majority spin.", "The remaining notes are on the crystal's structure and ground state.", "The Cr ions lie on a symmetry axis and, by a rough count from the net moment, may have their d level partly filled, and no run started from a Jahn–Teller distortion that alternates from ion to ion. So r²SCAN+U+rVV10 could have missed a gap that needs such a distortion, or an order of the orbitals or charges.", "The crystal comes out as a metal with its U, which suits insulators: a U favours moments, and an order of charges or orbitals that would open a gap can be missed."]}, "run_times": {"this_property": ["r²SCAN+U+rVV10 single point with band energies, 3 runs (5 atoms, 686 k-points, spin-polarised): from 8 s (bands at 70 k-points) to 20 s (bands at 320 k-points) on 16 vCPUs (Intel Xeon), summing to 42 s.", "BoltzTraP2, band interpolation and Boltzmann transport, 2 runs (5 atoms, 2 bands): 3 s (164 irreducible k-points) and 4 s (70 irreducible k-points) on 4 vCPUs (Intel Xeon).", "Together these used 12 vCPU-minutes."]}}